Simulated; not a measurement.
{"formula": "La3PI3", "space_group": "I4_132", "property": "relaxed structure and formation energy", "method": {"name": "r²SCAN+rVV10", "program": "our DFT code"}, "notes": ["A learned potential took the relaxation's first steps, and DFT finished it. No distortion of lower symmetry was looked for, except any that an order of spins or orbitals brings, so the crystal may be unstable against one.", "The values with spin–orbit coupling rest on a further run, with no atom moved. All the others leave it out. In our tests on six compounds, our DFT code and VASP differed by 0.01 eV per atom on average in the coupling's effect on the formation energy.", "The hull is built from a list of measured and predicted phases of these elements, in the same method. Most of those were relaxed by a learned potential and then loosely by DFT, which in a few left the potential's cell as it was.", "The states at the Fermi level are averaged over about 0.1 eV.", "Our list of phases has no other structure of this formula, so none was compared."], "values": {"formation_energy_eV_per_atom": -1.713, "energy_above_hull_meV_per_atom": 0, "cohesive_energy_eV_per_atom": 4.66, "band_gap_eV": 0.0, "states_at_fermi_level_per_eV_per_atom": 0.59, "unenhanced_sommerfeld_coefficient_mJ_per_K2_per_mol_of_atoms": 1.39, "density_g_per_cm3": 5.69, "volume_Å3_per_atom": 34.53, "magnetic_order": "none", "formation_energy_with_spin_orbit_eV_per_atom": -1.703, "band_gap_with_spin_orbit_eV": 0.0, "states_at_fermi_level_with_spin_orbit_per_eV_per_atom": 0.58, "dimensions_of_bonding": 3, "is_polar": false, "nearest_neighbours_Å": {"La–P": 2.91, "La–I": 3.28}, "neighbours": {"La": "2 P at 2.91 Å (98° apart), 4 I (2 at 3.28 and 2 at 3.35 Å) and 1 La at 3.80 Å [LaP₂I₄ octahedron, angles 78 to 98°]", "P": "6 La at 2.91 Å", "I": "4 La (2 at 3.28 and 2 at 3.35 Å)"}, "lowest_mixture_of_other_formulas": [{"formula": "La4PI5", "space_group": "C2/m", "share_of_atoms": 0.714, "formation_energy_eV_per_atom": -1.706, "structure_is_from": "OQMD"}, {"formula": "La2PI", "space_group": "P6_3/mmc", "share_of_atoms": 0.286, "formation_energy_eV_per_atom": -1.704, "structure_is_from": "our own calculations"}], "energy_above_that_mixture_meV_per_atom": -8}, "measured": ["Measured at an unlisted temperature: a = 12.427 Å (Zheng et al., Zeitschrift für anorganische und allgemeine Chemie 627, 2151, 2001; COD 1537064). The relaxed volume is 0.8% larger. In the measured cell, the relaxed fractional coordinates put every atom within 0.08 Å of its measured place.", "Measured: volume 34.27 Å³/atom (diffraction)."], "structure": {"cell": {"a": 12.458}, "sites": [["La", "24g", 0.125, 0.1078, 0.3578], ["P", "8a", 0.125, 0.125, 0.125], ["I", "24h", 0.125, 0.3863, 0.8637]], "relaxed_in": "r²SCAN+rVV10", "before_relaxation": {"source": "a measured one from the Crystallography Open Database", "space_group": "I4_132", "cell": {"a": 12.427}, "sites": [["La", "24g", 0.125, 0.1114, 0.3614], ["P", "8a", 0.125, 0.125, 0.125], ["I", "24h", 0.125, 0.3905, 0.8595]]}}, "notes_on_the_results": {"notes": ["Through its 2 P and 4 I, La shares edges with 9 La, and corners with 4 La (La–P/I–La 168 to 174°).", "The formation energy is relative to double hcp La, black P (measured enthalpies usually start from red P or else from white P, which lies higher) and solid I₂.", "The relaxed crystal is itself among the listed phases, one from the Materials Project, and the Materials Project or the COD lists a sample in its space group.", "No lower state came from starting with parallel or opposed spins."], "on_the_method": {"known_error": "On compounds with a large volume per atom in our tests, it missed measured formation enthalpies by 0.06 eV per atom and volumes by 1.7% on average. Its competing phases and elements may have used any of our builds. Put on one zero, their energies agreed within 0.13 meV per atom in nine of ten, but about one magnetic run in fifty ended in another state."}}, "run_times": {"relaxation_and_ground_state": ["The learned potential PET-MAD, first guess at the structure, which DFT may not use (28 atoms): 17 s on 4 vCPUs (AMD EPYC).", "Our DFT code, r²SCAN+rVV10 single point, 11 runs: from 24 s to 58 s (both of those: 28 atoms, 32 k-points, spin-polarised, light settings) on 16 vCPUs (AMD EPYC), summing to 6.4 min.", "Our DFT code, r²SCAN+rVV10 single point (28 atoms, 32 k-points, light settings): 29 s on 4 vCPUs (AMD EPYC).", "Our DFT code, r²SCAN+rVV10 relaxation (28 atoms, 4×4×4 k-mesh, 6 steps): 42 s on 16 vCPUs (AMD EPYC).", "Our DFT code, r²SCAN+rVV10 single point with band energies (28 atoms, 4×4×4 k-mesh, bands at 19 k-points): 41 s on 16 vCPUs (AMD EPYC).", "Our DFT code, r²SCAN+rVV10 single point with density of states (28 atoms, 3×3×3 k-mesh, 6×6×6 k-mesh for the density of states): 25 s on 16 vCPUs (AMD EPYC).", "Our DFT code, r²SCAN+rVV10+SOC single point with density of states (28 atoms, 3×3×3 k-mesh, 6×6×6 k-mesh for the density of states): 1.7 min on 16 vCPUs (AMD EPYC).", "Together these used 2.7 vCPU-hours."]}}